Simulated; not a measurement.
{"formula": "BaAlF6", "space_group": "Fm-3m", "property": "effective masses", "method": {"name": "r²SCAN without spin–orbit coupling or phonons, as the bare bands' conductivity masses, averaged over each edge's carriers at 300 K", "program": "The DFT code and BoltzTraP2 26.3.1", "known_error": "Our tests don't cover masses that fail their checks, or that are from a gap under 0.1 eV."}, "notes": ["Values are capped at 50 mₑ. A heavier mass is only rough, and the interpolation's noise can make it far too light.", "The remaining notes are on the crystal's structure and ground state.", "By the formula's charges, its anions' p bands have holes, which r²SCAN tends to spread too far. A real crystal would probably trap those, on single anions or between two, and so have a wider gap.", "r²SCAN can choose the wrong magnetic order, or give one to a crystal that really has none."], "caution": "Some of these results are doubtful; see the notes after them.", "values": {"electron_mass_mₑ": null, "hole_mass_mₑ": null}, "structure": {"cell": {"a": 8.781}, "sites": [["Ba", "4a", 0, 0, 0], ["Al", "4b", 0.5, 0.5, 0.5], ["F", "24e", 0.2957, 0, 0]], "relaxed_in": "r²SCAN", "starting_structure": "a calculated one from the Alexandria database"}, "ground_state": {"method": "r²SCAN", "program": "dft", "energy_above_hull_meV_per_atom": 193, "magnetic_order": "antiferromagnetic", "kind_of_order_is_decided_in_this_method": false}, "notes_on_the_results": {"notes": ["Carrier masses, by BoltzTraP2 on the DFT code's bands in r²SCAN without spin–orbit coupling, whose gap is 0.08 eV. They are averaged over the carriers in all of a band edge's valleys at 300 K, with one relaxation time, and over magnetic domains. The figures in these notes are only a guide, and aren't given as values.", "Electrons: 50 mₑ in all directions. Their density-of-states mass, with all bands and valleys, is 20.2 mₑ. At the edge's own wavevector, the next band of its spin lies 9.12 eV higher. Among the states within 0.1 eV of the edge, that vertical distance falls to about 7.64 eV.", "Holes: 30.1 mₑ in all directions. Their density-of-states mass, with all bands and valleys, is 22.5 mₑ. Two bands of one spin meet at the edge, to within 5 meV.", "The magnetic cell is twice as large as the crystal's primitive cell. That folds the bands, so the next band can be the same one, brought from another wavevector.", "With a gap under 0.1 eV the masses are unsure, since a slight error in the levels could close it, or change a light mass greatly.", "The remaining notes are on the crystal's structure and ground state.", "Another structure of this formula, one from Alexandria in space group R-3m, lies 111 meV per atom below the crystal.", "The magnetic order is undecided, since the lowest states are too close to rank with confidence."]}, "run_times": {"this_property": ["r²SCAN single point with band energies, 5 runs (16 atoms, 256 k-points, spin-polarised): from 15 s (bands at 28 k-points) to 39 s (bands at 320 k-points) on 16 vCPUs (AMD EPYC), summing to 2.0 min.", "BoltzTraP2, band interpolation and Boltzmann transport (16 atoms, 12 bands, 28 irreducible k-points): 5 s on 4 vCPUs (AMD EPYC).", "Together these used 33 vCPU-minutes."]}}